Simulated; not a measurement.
{"formula": "FePd8Au2", "space_group": "C2/m", "property": "electric field gradients and quadrupole couplings", "method": {"name": "r²SCAN", "program": "our DFT code", "known_error": "These runs use our DFT code's usual PAW data, as the ground state did."}, "notes": ["The gradients are for atoms at rest. Vzz is the tensor's principal value of largest size. A coupling is the size of eQVzz/h, for the isotope's tabulated quadrupole moment Q (Stone, IAEA, INDC(NDS)-0833, 2021). A site's number counts its element's sites in the structure's order.", "Spin–orbit coupling is left out, which can move the gradients at and beside Au. In our tests it moved some heavy elements' by next to nothing, and Bi's in Bi₂Se₃ by over half.", "The gradients are those of the magnetic state, whose order, uneven filling of the orbitals or slight distortion can give a site a gradient or an asymmetry that the structure's symmetry forbids. Where it makes a site's atoms differ, the largest is given. An NQR line leaves out the hyperfine field of that order, which would split it.", "The remaining notes are on the crystal's structure and ground state.", "r²SCAN puts the magnetic metals Cr, Fe and Co too low in energy beside many of their compounds, so one that has been made can seem unstable, most of all where that element is among its competing phases.", "r²SCAN can give a metal moments that are too large, or that the real one lacks, and can choose the wrong order."], "caution": "Some of these results are doubtful; see the notes after them.", "values": {"sites": {"Fe": {"Vzz_1e21_V_per_m2": 1.0, "asymmetry": 0.85}, "Pd1": {"Vzz_1e21_V_per_m2": 1.26, "asymmetry": 0.47, "isotope": "105Pd", "quadrupole_coupling_size_MHz": 20.1, "highest_NQR_line_MHz": 5.78}, "Pd2": {"Vzz_1e21_V_per_m2": 1.59, "asymmetry": 0.24, "isotope": "105Pd", "quadrupole_coupling_size_MHz": 25.3, "highest_NQR_line_MHz": 7.5}, "Pd3": {"Vzz_1e21_V_per_m2": -1.43, "asymmetry": 0.27, "isotope": "105Pd", "quadrupole_coupling_size_MHz": 22.9, "highest_NQR_line_MHz": 6.76}, "Pd4": {"Vzz_1e21_V_per_m2": -1.54, "asymmetry": 0.69, "isotope": "105Pd", "quadrupole_coupling_size_MHz": 24.6, "highest_NQR_line_MHz": 6.86}, "Au": {"Vzz_1e21_V_per_m2": -1.04, "asymmetry": 0.77, "Vzz_axis": "towards a neighbouring Pd", "isotope": "197Au", "quadrupole_coupling_size_MHz": 13.8, "highest_NQR_line_MHz": 7.53}}}, "structure": {"cell": {"a": 14.146, "b": 3.944, "c": 6.223, "beta": 105.5}, "sites": [["Fe", "2a", 0, 0, 0], ["Pd", "4i", 0.0872, 0, 0.4409], ["Pd", "4i", 0.1768, 0, 0.9087], ["Pd", "4i", 0.3689, 0, 0.8295], ["Pd", "4i", 0.4568, 0, 0.27], ["Au", "4i", 0.2747, 0, 0.3612]], "relaxed_in": "r²SCAN", "starting_structure": "a calculated one from the Alexandria database"}, "ground_state": {"method": "r²SCAN", "program": "our DFT code", "energy_above_hull_meV_per_atom": 6, "magnetic_order": "ferromagnetic"}, "notes_on_the_results": {"notes": ["At Au, a coarser mesh of k-points changes the gradient by 6%.", "By Löwdin's projections in our DFT code, Au's d orbitals hold 9.72 electrons, and dxy + dx²−y² − (dxz + dyz)/2 − dz² is +0.01, with z along the axis of Vzz. These counts move charge from anions to cations, so they compare only between sites with like neighbours, and to about 0.03 electron. A positive imbalance makes Vzz more positive, but uneven p orbitals, which aren't counted, often outweigh it.", "The gradient at Pd1, Pd2, Pd3 and Pd4 is what is left of large parts that cancel. In our repeats of gradients over 0.3 × 10²¹ V/m² that passed our other checks, our DFT code's and VASP's sizes differed by over a quarter at 3 of 36 sites of Pd.", "The gradient at Au is less sure than the known error says. Those of linear gold(I) were 11 to 38% too small, and those of square-planar gold(III) up to 1.9 mm/s off, most of all where the measured one is near zero.", "At Fe, Pd1, Pd2, Pd3 and Pd4, a coarser mesh of k-points may change the gradient by up to a quarter, or by 0.04 × 10²¹ V/m² where it is small.", "Where the asymmetry is near 1, Vzz's sign and axis say little."]}, "run_times": {"this_property": ["Our DFT code, r²SCAN single point with electric field gradients (11 atoms, 1,250 k-points, spin-polarised): 2.1 min on 16 vCPUs (Intel Xeon).", "Our DFT code, r²SCAN single point with electric field gradients on a coarser k-mesh as a check (11 atoms, 600 k-points, spin-polarised): 52 s on 16 vCPUs (Intel Xeon).", "Our DFT code, r²SCAN single point (11 atoms, 640 k-points, spin-polarised): 94 s on 16 vCPUs (AMD EPYC).", "Together these used 73 vCPU-minutes."]}}